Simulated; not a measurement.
{"series": "AlN with 4 Zn on cation sites and 4 X on cation sites, in a cell of 48 formula units, as a film at +1% strain", "what_changes": "the element X", "about": "These values are gathered from the members' own records, and the series may have further members that aren't given here. A pair of members is compared in the methods that have both. The methods disagree on it if two put it in opposite orders, each by more than any stated margin, and it's otherwise too close to tell if one is within that margin. Signs are counted likewise. A percentage is null where the mean size is within the margin. Agreement between methods doesn't show that they're right.", "quantities": [{"quantity": "the wurtzite phase's gap, in eV", "methods_and_checks": ["DFT, from structures that the learned potential PET-MAD proposed. Each semilocal functional has its own relaxations, and any other method is a single point on those of r²SCAN+rVV10. A film is a bulk cell, strained from its own composition's stress-free wurtzite phase. The gap counts a defect's level. The nearest checks against measurements follow. The HSE06 gap, against AlScN, AlBN, AlYN and ZnMgO films: 12% off on 13 values (mark 10%); the changes are 39% off; 7 of 8 go the right way. This missed our marks."], "members": [{"member": "Ti", "r²SCAN+rVV10": 1.98, "r²SCAN": 1.99, "PBEsol": 1.72, "LDA": 1.7, "HSE06": 2.94}, {"member": "Zr", "r²SCAN+rVV10": 2.67, "r²SCAN": 2.69, "PBEsol": 2.31, "LDA": 2.29, "HSE06": 3.5}, {"member": "Hf", "r²SCAN+rVV10": 2.9, "r²SCAN": 2.93, "PBEsol": 2.49, "LDA": 2.47, "HSE06": 3.72}, {"member": "Si", "r²SCAN+rVV10": 3.7, "r²SCAN": 3.71, "PBEsol": 3.06, "LDA": 3.3, "HSE06": 4.54}], "agreement": {"margin": 0.03, "all methods": {"on_each_member's_sign": {"agree": 4, "disagree": 0}, "on_each_pair's_order": {"agree": 6, "disagree": 0}}, "r²SCAN against r²SCAN+rVV10": {"on_each_member's_sign": {"agree": 4, "disagree": 0}, "on_each_pair's_order": {"agree": 6, "disagree": 0}, "mean_difference": 0.0175, "mean_absolute_difference_as_percent_of_the_mean_size": 0.6, "mean_absolute_difference_in_changes_between_members_as_percent_of_their_mean_size": 1.3}, "PBEsol against r²SCAN+rVV10": {"on_each_member's_sign": {"agree": 4, "disagree": 0}, "on_each_pair's_order": {"agree": 6, "disagree": 0}, "mean_difference": -0.417, "mean_absolute_difference_as_percent_of_the_mean_size": 14.8, "mean_absolute_difference_in_changes_between_members_as_percent_of_their_mean_size": 22.1}, "LDA against r²SCAN+rVV10": {"on_each_member's_sign": {"agree": 4, "disagree": 0}, "on_each_pair's_order": {"agree": 6, "disagree": 0}, "mean_difference": -0.372, "mean_absolute_difference_as_percent_of_the_mean_size": 13.2, "mean_absolute_difference_in_changes_between_members_as_percent_of_their_mean_size": 8.7}, "HSE06 against r²SCAN+rVV10": {"on_each_member's_sign": {"agree": 4, "disagree": 0}, "on_each_pair's_order": {"agree": 6, "disagree": 0}, "mean_difference": 0.863, "mean_absolute_difference_as_percent_of_the_mean_size": 30.7, "mean_absolute_difference_in_changes_between_members_as_percent_of_their_mean_size": 8.0}}}, {"quantity": "the barrier to uniform reversal by the layered hexagonal structure, in meV per formula unit", "methods_and_checks": ["DFT, from structures that the learned potential PET-MAD proposed. Each semilocal functional has its own relaxations, and any other method is a single point on those of r²SCAN+rVV10. A film is a bulk cell, strained from its own composition's stress-free wurtzite phase. A barrier is its top over the starting state, so it leaves out the larger climb from any lower structure on the way. Barriers have no measured values. The nearest checks against measurements follow, for r²SCAN+rVV10. The steepest slope of a uniform reversal's energy against its polarisation, in stress-free cells, against alloy films' coercive fields: 4.0 times as large on 9 values (mark 50%). This missed our marks. In clamped AlScN it's 6 times. Films switch by nuclei and moving walls. That slope's relative changes, against those of coercive fields: the changes are 39% off; 12 of 14 go the right way. This met our marks."], "members": [{"member": "Ti", "r²SCAN+rVV10": 286.1, "r²SCAN": 293.4, "PBEsol": 251.4, "LDA": 253.7, "HSE06": 285.7}, {"member": "Zr", "r²SCAN+rVV10": 292.0, "r²SCAN": 297.8, "PBEsol": 257.3, "LDA": 261.8, "HSE06": 288.8}, {"member": "Hf", "r²SCAN+rVV10": 291.4, "r²SCAN": 297.5, "PBEsol": 258.1, "LDA": 262.5, "HSE06": 292.7}, {"member": "Si", "r²SCAN+rVV10": 383.6, "r²SCAN": 389.4, "PBEsol": 345.0, "LDA": 351.1, "HSE06": 382.6}], "agreement": {"margin": 2.0, "all methods": {"on_each_member's_sign": {"agree": 4, "disagree": 0}, "on_each_pair's_order": {"agree": 5, "disagree": 0, "too_close_to_tell": 1}}, "r²SCAN against r²SCAN+rVV10": {"on_each_member's_sign": {"agree": 4, "disagree": 0}, "on_each_pair's_order": {"agree": 5, "disagree": 0, "too_close_to_tell": 1}, "mean_difference": 6.25, "mean_absolute_difference_as_percent_of_the_mean_size": 2.0, "mean_absolute_difference_in_changes_between_members_as_percent_of_their_mean_size": 1.6}, "PBEsol against r²SCAN+rVV10": {"on_each_member's_sign": {"agree": 4, "disagree": 0}, "on_each_pair's_order": {"agree": 5, "disagree": 0, "too_close_to_tell": 1}, "mean_difference": -35.3, "mean_absolute_difference_as_percent_of_the_mean_size": 11.3, "mean_absolute_difference_in_changes_between_members_as_percent_of_their_mean_size": 5.4}, "LDA against r²SCAN+rVV10": {"on_each_member's_sign": {"agree": 4, "disagree": 0}, "on_each_pair's_order": {"agree": 5, "disagree": 0, "too_close_to_tell": 1}, "mean_difference": -31.0, "mean_absolute_difference_as_percent_of_the_mean_size": 9.9, "mean_absolute_difference_in_changes_between_members_as_percent_of_their_mean_size": 4.4}, "HSE06 against r²SCAN+rVV10": {"on_each_member's_sign": {"agree": 4, "disagree": 0}, "on_each_pair's_order": {"agree": 5, "disagree": 0, "too_close_to_tell": 1}, "mean_difference": -0.825, "mean_absolute_difference_as_percent_of_the_mean_size": 0.5, "mean_absolute_difference_in_changes_between_members_as_percent_of_their_mean_size": 4.8}}}, {"quantity": "the barrier on the lowest free path found, in meV per formula unit", "methods_and_checks": ["DFT, from structures that the learned potential PET-MAD proposed. Each semilocal functional has its own relaxations, and any other method is a single point on those of r²SCAN+rVV10. A film is a bulk cell, strained from its own composition's stress-free wurtzite phase. A barrier is its top over the starting state, so it leaves out the larger climb from any lower structure on the way. On a free path the rows of atoms needn't reverse in step, so its barrier depends on the cell's size. The main method is r²SCAN+rVV10. The other methods have only the saddle that is highest in the main one. Barriers have no measured values. The nearest checks against measurements follow, for r²SCAN+rVV10. The steepest slope of a uniform reversal's energy against its polarisation, in stress-free cells, against alloy films' coercive fields: 4.0 times as large on 9 values (mark 50%). This missed our marks. In clamped AlScN it's 6 times. Films switch by nuclei and moving walls. That slope's relative changes, against those of coercive fields: the changes are 39% off; 12 of 14 go the right way. This met our marks."], "members": [{"member": "Ti", "r²SCAN+rVV10": 77.5, "r²SCAN": 74.3, "PBEsol": 74.7, "LDA": 77.9, "HSE06": 74.1}, {"member": "Zr", "r²SCAN+rVV10": 80.6, "r²SCAN": 78.0, "PBEsol": 77.3, "LDA": 79.9, "HSE06": 78.2}, {"member": "Hf", "r²SCAN+rVV10": 77.6, "r²SCAN": 75.2, "PBEsol": 74.9, "LDA": 77.5, "HSE06": 75.3}, {"member": "Si", "r²SCAN+rVV10": 86.1, "r²SCAN": 82.3, "PBEsol": 83.6, "LDA": 87.2, "HSE06": 82.4}], "agreement": {"margin": 2.0, "all methods": {"on_each_member's_sign": {"agree": 4, "disagree": 0}, "on_each_pair's_order": {"agree": 4, "disagree": 0, "too_close_to_tell": 2}}, "r²SCAN against r²SCAN+rVV10": {"on_each_member's_sign": {"agree": 4, "disagree": 0}, "on_each_pair's_order": {"agree": 5, "disagree": 0, "too_close_to_tell": 1}, "mean_difference": -3.0, "mean_absolute_difference_as_percent_of_the_mean_size": 3.7, "mean_absolute_difference_in_changes_between_members_as_percent_of_their_mean_size": 16.7}, "PBEsol against r²SCAN+rVV10": {"on_each_member's_sign": {"agree": 4, "disagree": 0}, "on_each_pair's_order": {"agree": 5, "disagree": 0, "too_close_to_tell": 1}, "mean_difference": -2.82, "mean_absolute_difference_as_percent_of_the_mean_size": 3.5, "mean_absolute_difference_in_changes_between_members_as_percent_of_their_mean_size": 8.7}, "LDA against r²SCAN+rVV10": {"on_each_member's_sign": {"agree": 4, "disagree": 0}, "on_each_pair's_order": {"agree": 4, "disagree": 0, "too_close_to_tell": 2}, "mean_difference": 0.175, "mean_absolute_difference_as_percent_of_the_mean_size": 0.7, "mean_absolute_difference_in_changes_between_members_as_percent_of_their_mean_size": 20.5}, "HSE06 against r²SCAN+rVV10": {"on_each_member's_sign": {"agree": 4, "disagree": 0}, "on_each_pair's_order": {"agree": 5, "disagree": 0, "too_close_to_tell": 1}, "mean_difference": -2.95, "mean_absolute_difference_as_percent_of_the_mean_size": 3.7, "mean_absolute_difference_in_changes_between_members_as_percent_of_their_mean_size": 18.1}}}, {"quantity": "the polarisation that reverses by the layered hexagonal structure, in μC/cm²", "methods_and_checks": ["DFT, from structures that the learned potential PET-MAD proposed. Each semilocal functional has its own relaxations, and any other method is a single point on those of r²SCAN+rVV10. A film is a bulk cell, strained from its own composition's stress-free wurtzite phase. The nearest checks against measurements follow, for r²SCAN+rVV10. The polarisation, against the remanent one of AlScN, AlBN, AlYN, AlGdN, GaScN and ZnMgO films: 7% off on 15 values (mark 10%); the changes are 37% off; 6 of 6 go the right way. This met our marks."], "members": [{"member": "Ti", "r²SCAN+rVV10": 125.5, "r²SCAN": 125.5, "PBEsol": 124.2, "LDA": 125.9}, {"member": "Zr", "r²SCAN+rVV10": 120.0, "r²SCAN": 120.0, "PBEsol": 118.6, "LDA": 120.3}, {"member": "Hf", "r²SCAN+rVV10": 120.4, "r²SCAN": 120.4, "PBEsol": 119.1, "LDA": 120.8}, {"member": "Si", "r²SCAN+rVV10": 131.9, "r²SCAN": 131.7, "PBEsol": 130.7, "LDA": 132.8}], "agreement": {"margin": 0.3, "all methods": {"on_each_member's_sign": {"agree": 4, "disagree": 0}, "on_each_pair's_order": {"agree": 6, "disagree": 0}}, "r²SCAN against r²SCAN+rVV10": {"on_each_member's_sign": {"agree": 4, "disagree": 0}, "on_each_pair's_order": {"agree": 6, "disagree": 0}, "mean_difference": -0.05, "mean_absolute_difference_as_percent_of_the_mean_size": 0.0, "mean_absolute_difference_in_changes_between_members_as_percent_of_their_mean_size": 1.5}, "PBEsol against r²SCAN+rVV10": {"on_each_member's_sign": {"agree": 4, "disagree": 0}, "on_each_pair's_order": {"agree": 6, "disagree": 0}, "mean_difference": -1.3, "mean_absolute_difference_as_percent_of_the_mean_size": 1.0, "mean_absolute_difference_in_changes_between_members_as_percent_of_their_mean_size": 1.5}, "LDA against r²SCAN+rVV10": {"on_each_member's_sign": {"agree": 4, "disagree": 0}, "on_each_pair's_order": {"agree": 6, "disagree": 0}, "mean_difference": 0.5, "mean_absolute_difference_as_percent_of_the_mean_size": 0.4, "mean_absolute_difference_in_changes_between_members_as_percent_of_their_mean_size": 4.4}}}]}